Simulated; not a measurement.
{"formula": "Rb2Mn(SeO4)2·6H2O", "space_group": "P2_1/c", "property": "orbital make-up of the electronic states", "method": {"name": "r²SCAN+U (U = 1.7 eV on Mn), with Löwdin's projections of the states", "program": "our DFT code", "known_error": "In our tests on eleven compounds of Cr to Ni, VASP's U, which acts on other orbitals than our DFT code's, gave the d states 1 to 9 points more of the valence edge, in one made the lowest empty state another band's, and moved the d states' centre up by up to 0.4 eV and the anion's p down by up to 0.6 in the five where those were compared, while another choice of orbitals often changes a share by 10 to 60% of itself."}, "notes": ["Our DFT code projects the states on free atoms' orbitals, made orthogonal by Löwdin's method, and our own script averages over energy, so counts and shares are approximate.", "A shell's centre is the mean energy of the middle 80% of its filled states, over all its element's atoms, and its marks are the means around their 10% and 90% points. Its count includes its share of the bonds, so a formally empty shell has one too.", "What a shell has below the lowest energy that is counted, as in the 2s bands of N, O and F, is left out, so its count can be short.", "Energies are from the valence-band top, and states are counted down to −12 eV, or −17 for Rb 4p. A shell may have gaps between its marks, so its centre is a mean and needn't be a level. Weight in a distant band can pull a mark far out, and the centre too.", "The U lowers the filled states of the shell that it acts on and raises the empty ones, so these figures depend on its size.", "The shares of the highest filled and the lowest empty state are means over any states that are degenerate with them. Those within 0.3 eV can differ, since a flatter band nearby can outweigh that state.", "These states are calculated without spin–orbit coupling, which would split Rb 4p and Se 4p.", "The remaining notes are on the crystal's structure and ground state.", "In our tests on oxides of divalent Mn or Ni, the gap in r²SCAN with a U was mostly too narrow, by up to 1.8 eV.", "r²SCAN+U can choose the wrong magnetic order, or give one to a crystal that really has none."], "caution": "Some of these results are doubtful; see the notes after them.", "values": {"filled_shells": {"Rb 4p": {"electrons_per_atom": 6.0, "centre_eV": -9.72, "lower_mark_eV": -9.8, "upper_mark_eV": -9.6}, "Mn 3d": {"electrons_per_atom": 5.2, "centre_eV": -1.92, "lower_mark_eV": -4.8, "upper_mark_eV": -0.1}, "H 1s": {"electrons_per_atom": 0.4, "centre_eV": -8.15, "lower_mark_eV": -9.2, "upper_mark_eV": -5.4}, "Se 4p": {"electrons_per_atom": 1.4, "centre_eV": -6.44, "lower_mark_eV": -7.6, "upper_mark_eV": -5.1}, "O 2p": {"electrons_per_atom": 5.0, "centre_eV": -4.14, "lower_mark_eV": -8.1, "upper_mark_eV": -2.0}}, "shares_within_0.3_eV_of_the_valence_band_top_percent": {"Mn 3d": 62, "O 2p": 32, "H 1s": 1, "the rest": 5}, "shares_within_0.3_eV_of_the_conduction_band_bottom_percent": {"O 2p": 23, "H 1s": 7, "the rest": 70}, "shares_of_the_highest_filled_state_percent": {"Mn 3d": 61, "O 2p": 34, "the rest": 4}, "shares_of_the_lowest_empty_state_percent": {"O 2p": 19, "H 1s": 7, "the rest": 74}, "other_spins_edge_below_the_valence_band_top_eV": 1.85, "other_spins_edge_above_the_conduction_band_bottom_eV": 0.06, "top_and_bottom_have_opposite_spins": false}, "structure": {"cell": {"a": 6.385, "b": 12.716, "c": 9.4, "beta": 104.86}, "sites": [["Rb", "4e", 0.3433, 0.156, 0.6364], ["Mn", "2a", 0, 0, 0], ["H", "4e", 0.0077, 0.6884, 0.6516], ["H", "4e", 0.0746, 0.5999, 0.7716], ["H", "4e", 0.1001, 0.1266, 0.2489], ["H", "4e", 0.321, 0.0907, 0.2165], ["H", "4e", 0.3348, 0.6432, 0.5243], ["H", "4e", 0.345, 0.5618, 0.4012], ["Se", "4e", 0.2711, 0.6357, 0.0931], ["O", "4e", 0.0221, 0.1152, 0.8262], ["O", "4e", 0.0392, 0.678, 0.1202], ["O", "4e", 0.1713, 0.1125, 0.1702], ["O", "4e", 0.2294, 0.5666, 0.9409], ["O", "4e", 0.3016, 0.5698, 0.4936], ["O", "4e", 0.3992, 0.5602, 0.2312], ["O", "4e", 0.4296, 0.7368, 0.0854]], "relaxed_in": "r²SCAN+U (U = 1.7 eV on Mn)", "starting_structure": "a calculated one from the Materials Project"}, "ground_state": {"method": "r²SCAN+U", "program": "our DFT code", "energy_above_hull_meV_per_atom": 0, "magnetic_order": "ferromagnetic", "kind_of_order_is_decided_in_this_method": false}, "notes_on_the_results": {"notes": ["The highest energy at which Rb 4p holds most of the states is −9.61 eV, and the next band begins 0.80 eV above that.", "The rest of the states lies in shells that aren't named, such as most elements' outer s, or in no orbital, as between the atoms. At the conduction-band bottom it is so large that the named shells are a poor description. Most metals' empty p shells aren't projected on, so their neighbours' counts and shares take in part of that weight.", "The remaining notes are on the crystal's structure and ground state.", "The magnetic order is undecided, since the lowest states are too close to rank with confidence."]}, "run_times": {"this_property": ["Our DFT code, r²SCAN+U single point with density of states (62 atoms, 36 k-points, 270-point k-mesh for the density of states, spin-polarised): 4.8 min on 16 vCPUs (AMD EPYC)."]}}